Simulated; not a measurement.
{"formula": "Ag3MnCl2F6", "space_group": "C2/m", "property": "magnetic ground state among collinear orders", "method": {"name": "r²SCAN+U (U = 1.7 eV on Mn)", "program": "dft", "known_error": "On oxides and halides with a U in our tests, it told rightly whether a magnet has a net moment or is an antiferromagnet in 158 of 184, missed measured ordered moments by 0.3 μB on average, and gave an order to 10 of 11 that really have none. Its competing phases and elements may have used any of our builds. Put on one zero, their energies agreed within 0.13 meV per atom in nine of ten, but about one magnetic run in fifty ended in another state."}, "notes": ["The moments are spins alone, and a site's is that within a sphere whose radius is about 0.4 of its atom's shortest bond.", "A label such as Ag1 counts that element's sites, in the structure's order."], "caution": "Some of these results are doubtful; see the notes after them.", "values": {"magnetic_order": "antiferromagnetic", "kind_of_order_is_decided_in_this_method": false, "net_moment_μB_per_formula_unit": 0.0, "site_moments_μB": {"Ag1": [0.23, -0.23], "Ag2": [0.12, -0.12, 0.0], "Mn": [2.52, -2.52], "Cl": [0.07, -0.07]}, "list_of_orders": [{"order": "the ground state's order (spins opposed in all of the Mn–Mn pairs at 4.73 Å, all at 6.36 Å and half at 7.07 Å)", "energy_meV_per_magnetic_atom": -0.5}, {"order": "parallel spins on Mn with Ag1 opposed", "energy_meV_per_magnetic_atom": 0}, {"order": "spins opposed in all of the Mn–Mn pairs at 4.73 Å, none at 6.36 Å and none at 7.07 Å", "energy_meV_per_magnetic_atom": 9.1}, {"order": "spins opposed in all of the Mn–Mn pairs at 4.73 Å, none at 6.36 Å and all at 7.07 Å", "energy_meV_per_magnetic_atom": 10.4}]}, "structure": {"cell": {"a": 12.62, "b": 6.351, "c": 4.723, "beta": 91.96}, "sites": [["Ag", "2a", 0, 0, 0], ["Ag", "4f", 0.25, 0.25, 0.5], ["Mn", "2d", 0, 0.5, 0.5], ["Cl", "4i", 0.1858, 0, 0.858], ["F", "4i", 0.3815, 0, 0.2748], ["F", "8j", 0.0614, 0.2938, 0.2915]], "relaxed_in": "r²SCAN+U (U = 1.7 eV on Mn)", "starting_structure": "a calculated one from the Alexandria database"}, "ground_state": {"method": "r²SCAN+U", "program": "dft", "energy_above_hull_meV_per_atom": 0}, "notes_on_the_results": {"notes": ["By their coarse meshes of k-points, the list's energies can be several meV off.", "The magnetic order is undecided, since the lowest states are too close to rank with confidence. One of them has a net moment of 2.0 μB per formula unit, and the values are for another. Spins are opposed in all of the Mn–Mn pairs at 4.72 Å and in all at 6.35 Å. The spins form alternating (1 1 −1) layers, 3.7 Å apart.", "This is the lowest state found from 23 collinear starts. The list's distances and energies, per Mn, are from rougher runs with fewer k-points, on the structure relaxed from parallel spins. With the two compared states relaxed and with the full k-points, this state lies 2.3 meV per Mn below the state whose large Mn spins are parallel. The list leaves out further states, from +13.5 up.", "In its magnetic order, a distortion strains the crystal by up to 0.5% and shifts atoms by up to 0.01 Å, which is averaged out in the structure that is given.", "The electrons with a U may settle in several states, and this is the lowest that a search found in this cell. A run that starts from free atoms' orbitals, with high parallel spins, ends instead in another metallic state. That lies 2 meV per atom above the lowest state that a search of the orbitals finds, with both on a starting guess that a learned potential had relaxed and DFT hadn't.", "The ground state's Fermi level lies about 0.4 eV below a gap of about 1.4 eV, with 2 holes between them for every 24 atoms.", "The crystal comes out as a metal with its U, which suits insulators: a U favours moments, and an order of charges or orbitals that would open a gap can be missed."]}}